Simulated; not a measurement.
{"series": "The resistance of grain boundaries in RuAl (CsCl type): the misorientation of the (113) twin, on other planes through [1-10]", "what_changes": "the plane's inclination to (113). A member keeps its usual name, which may be another description of the same boundary.", "about": "These values are gathered from the members' own records, and the series may have further members that aren't given here. A pair of members is compared in the methods that have both. The methods disagree on it if two put it in opposite orders, each by more than any stated margin, and it's otherwise too close to tell if one is within that margin. Signs are counted likewise. A percentage is null where the mean size is within the margin. Agreement between methods doesn't show that they're right.", "quantities": [{"quantity": "the specific resistance at 300 K, in fΩ m²", "methods_and_checks": ["Landauer transmission from plane-wave DFT, in r²SCAN, PBEsol and LAK (the meta-GGA of Lebeda, Aschebrock and Kümmel), across one flat, ordered boundary that r²SCAN relaxed from potentials' proposals. The resistance leaves out the perfect crystals' ballistic one. We found no usable measurement of the resistance of a boundary or fault in such a compound. On elemental metals' clean boundaries this method missed its lab check, as in earlier studies, since real polycrystals resisted up to several times as much."], "members": [{"member": "Σ11 (113)[1-10] symmetric tilt boundary, at 0.0°", "r²SCAN": 0.615, "PBEsol": 0.583, "LAK": 0.667}, {"member": "Σ11 (441)/(-2-25)[1-10] asymmetric tilt boundary, at 54.7°", "note": "In the transmission's longer slab r²SCAN leaves a force of 0.12 eV/Å on a relaxed atom.", "r²SCAN": 1.32, "PBEsol": 1.24, "LAK": 1.4}, {"member": "Σ11 (332)[1-10] symmetric tilt boundary, at 90.0°", "r²SCAN": 1.3, "PBEsol": 1.21, "LAK": 1.4}], "agreement": {"margin": 0.02, "all methods": {"on_each_member's_sign": {"agree": 3, "disagree": 0}, "on_each_pair's_order": {"agree": 2, "disagree": 0, "too_close_to_tell": 1}}, "PBEsol against r²SCAN": {"on_each_member's_sign": {"agree": 3, "disagree": 0}, "on_each_pair's_order": {"agree": 2, "disagree": 0, "too_close_to_tell": 1}, "mean_difference": -0.0673, "mean_absolute_difference_as_percent_of_the_mean_size": 6.2, "mean_absolute_difference_in_changes_between_members_as_percent_of_their_mean_size": 8.2}, "LAK against r²SCAN": {"on_each_member's_sign": {"agree": 3, "disagree": 0}, "on_each_pair's_order": {"agree": 2, "disagree": 0, "too_close_to_tell": 1}, "mean_difference": 0.0773, "mean_absolute_difference_as_percent_of_the_mean_size": 7.2, "mean_absolute_difference_in_changes_between_members_as_percent_of_their_mean_size": 6.8}}}]}